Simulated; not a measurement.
{"formula": "ScIn2CrO6", "space_group": "R3", "property": "dielectric response", "method": {"name": "r²SCAN+U (U = 1 eV on Cr) finite displacements for the vibrations and the Born charges, by forces and Berry phases, and HSE06 perturbation theory for the electronic permittivity, at 0 K, in its magnetic order and averaged over that order's domains", "program": "dft", "known_error": "In our tests of this method on magnetic insulators in which HSE06 gave a value, most of them with a U, the electronic permittivity was typically 5% from the measured one (12 crystals, whose mean errors reached 10%), and the static one typically 7% (15, many measured at room temperature, whose mean errors reached 21%)."}, "notes": ["Perturbation theory here doesn't take r²SCAN with spin, so the electronic permittivity is HSE06's, on the same structure.", "The indices and the reflectance, at normal incidence, hold well below the gap and above the vibrations, and the polarisability is by Clausius and Mossotti's relation. A single permittivity is a mean over directions, and the single index and the reflectance follow from the mean electronic permittivity. The principal indices are listed lowest first, and the birefringence is their spread.", "Tensors have x along a and y in the plane of a and b, and a Born tensor is that of the atom at its site's listed position, with a row for each direction of the field. An element's sites are numbered in the structure's order.", "The listed frequencies are harmonic, at Γ and transverse, with each degenerate set given once. Stability away from Γ wasn't calculated.", "The static permittivity is for a cell that keeps its shape, so it leaves out any part from a piezoelectric strain.", "The remaining notes are on the crystal's structure and ground state.", "In our tests on oxides, the gap in r²SCAN with a U missed measured ones by 0.5 eV on average, and was about as often too wide as too narrow.", "r²SCAN+U can choose the wrong magnetic order, or give one to a crystal that really has none."], "structure": {"cell": {"a": 5.332, "c": 14.174}, "sites": [["Sc", "3a", 0, 0, 0], ["In", "3a", 0, 0, 0.2127], ["In", "3a", 0, 0, 0.7185], ["Cr", "3a", 0, 0, 0.5075], ["O", "9b", 0.0116, 0.6329, 0.7696], ["O", "9b", 0.0216, 0.3021, 0.5993]], "relaxed_in": "r²SCAN+U (U = 1 eV on Cr)", "starting_structure": "a calculated one from the Alexandria database"}, "values": {"static_permittivity": 13.9, "electronic_permittivity": 4.34, "ionic_permittivity": 9.54, "refractive_index": 2.08, "principal_refractive_indices": [2.049, 2.101, 2.101], "birefringence": 0.052, "reflectance_below_the_gap": 0.124, "electronic_polarisability_Å3_per_formula_unit": 14.6, "static_permittivity_tensor": [[12.9, 0, 0], [0, 12.9, 0], [0, 0, 15.8]], "electronic_permittivity_tensor": [[4.41, 0, 0], [0, 4.41, 0], [0, 0, 4.2]], "born_charges_e": [{"site": "Sc", "mean": 4.09, "tensor": [[4.13, -0.11, 0], [0.11, 4.13, 0], [0, 0, 4.02]]}, {"site": "In1", "mean": 3.35, "tensor": [[3.48, 0.11, 0], [-0.11, 3.48, 0], [0, 0, 3.11]]}, {"site": "In2", "mean": 3.39, "tensor": [[3.36, -0.06, 0], [0.06, 3.36, 0], [0, 0, 3.44]]}, {"site": "Cr", "mean": 3.27, "tensor": [[3.27, -0.05, 0], [0.05, 3.27, 0], [0, 0, 3.25]]}, {"site": "O1", "mean": -2.33, "tensor": [[-2.48, -0.2, 0.37], [-0.24, -2.21, 0.6], [0.33, 0.69, -2.29]]}, {"site": "O2", "mean": -2.37, "tensor": [[-2.05, 0.05, -0.26], [0.02, -2.76, -0.63], [-0.43, -0.7, -2.31]]}], "infrared_active_frequencies_cm-1": [145, 179, 198, 234, 278, 303, 305, 345, 374, 392, 428, 452, 474, 493, 519, 566, 573, 651], "permittivity_that_each_adds": [0.02, 0.05, 1.06, 0.45, 0.35, 1.71, 1.45, 0.05, 0.23, 0.0, 1.68, 1.41, 0.82, 0.01, 0.22, 0.0, 0.01, 0.0], "other_optical_frequencies_cm-1": [], "highest_polar_longitudinal_frequency_cm-1": 689}, "ground_state": {"method": "r²SCAN+U", "program": "dft", "energy_above_hull_meV_per_atom": 54, "magnetic_order": "antiferromagnetic"}, "notes_on_the_results": {"notes": ["Of the 9.54 that the ions add to the mean permittivity, 1.71 comes from the vibration at 303 cm⁻¹ (kinetic energy 55% Sc and 39% O), 1.68 from that at 428 cm⁻¹ (82% O and 14% Cr) and 1.45 from that at 305 cm⁻¹ (62% O and 32% Sc). The lowest vibration that adds 0.1 or more is at 198 cm⁻¹ (44% In, 26% O, 20% Cr and 10% Sc), and adds 1.06. The polar vibrations' mean frequency, weighted by what each adds and taken over inverse squares, is 313 cm⁻¹.", "The lowest optical vibration's kinetic energy is 87% In, and the highest one's 100% O.", "For comparison, the crystal was relaxed again and calculated wholly in PBEsol, with a U of 2.8 eV on Cr. Its volume there is 0.6% smaller. Its gap on the k-mesh is then 1.95 eV. That gives a mean electronic permittivity of 5.24 and a static one of 15.3, with the lowest vibration at 139 cm⁻¹. That relaxation, and any run in PBEsol with phonons or Berry phases, count in this record's times, but not in its values."]}, "run_times": {"this_property": ["r²SCAN+U finite-difference Γ-point phonons with their ground state (20 atoms, 64 k-points, spin-polarised): 20 min on 16 vCPUs (Intel Xeon).", "r²SCAN+U single point with Berry-phase polarisation, 61 runs (20 atoms, 120 k-points, spin-polarised): 18 to 91 s each on 16 vCPUs, summing to 55 min.", "HSE06 single point (20 atoms, 24 k-points, spin-polarised): 73 s on 16 vCPUs (Intel Xeon).", "HSE06 DFPT permittivity and Born charges with their ground state (20 atoms, 24 k-points, further k-points of its own for the field's response, spin-polarised): 14 min on 32 vCPUs (Intel Xeon).", "PBEsol+U single point (20 atoms, 36 k-points, spin-polarised): 20 s on 4 vCPUs (AMD EPYC).", "PBEsol+U single point (20 atoms, 168 k-points, spin-polarised): 37 s on 16 vCPUs (AMD EPYC).", "PBEsol+U relaxation (20 atoms, 36 k-points, spin-polarised, 5 steps): 12 s on 16 vCPUs (Intel Xeon).", "PBEsol+U single point with band energies, 2 runs (20 atoms, 168 k-points, spin-polarised): 31 s (bands at 36 k-points) and 44 s (bands at 155 k-points) on 16 vCPUs (AMD EPYC).", "PBEsol+U DFPT Γ-point phonons, permittivity and Born charges with their ground state (20 atoms, 64 k-points, further k-points of its own for the field's response, spin-polarised): 88 s on 16 vCPUs (AMD EPYC).", "Together these used 29 vCPU-hours."]}}